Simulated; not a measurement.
{"material": "amorphous SiO₂/largely crystalline HfO₂ with an oxide layer of 75% Pa and 25% Ga", "family": "dipole layers between amorphous silica and largely crystalline hafnia", "design": {"dopant": "Pa", "codopant": "Ga", "share": 25}, "added_cations_1e14_per_cm2": {"Ga": 1.81, "Pa": 5.44}, "method": "Learned potentials made this structure. NEP89 quenched the two films, and PET-MAD relaxed them, and then, with every mass set to 25 u, melted the middle of the stack at 5000 K, held it at 3200 K for 4.5 ps, cooled it to 1400 K in 9 ps and then to 100 K, and relaxed it. r²SCAN at 500 eV (PAW, Γ point, dipole correction) then relaxed it for up to 12 steps, towards 0.12 eV/Å. Atoms tagged 0 stayed where the potentials put them, and those tagged 2 moved as one body. The undoped stacks' and crystalline oxides' values were calculated beforehand in the DFT code, with the same PAW files. A threshold shift is the vacuum step of a blank, which is the same stack with a layer of HfO₂, less this stack's.", "check_against_measurements": "This method missed its check: for six elements, differences between mean shifts were 0.32 V off, where 0.25 was allowed and predicting no change gives 0.44. That supports a large change's direction, and not its size. The other quantities are unchecked. No measured shift was compared for Ga. No measured shift was compared for Pa.", "limits": "There is no silicon channel, gate metal or fixed charge, and the layer was put at the interface by hand. The potentials have no explicit long-range electrostatics. PET-MAD's energies favour large dipoles more than r²SCAN's do, so it probably exaggerates differences between layers. The slab's free faces can set its gap. The melt's height is fixed by an assumed volume for each oxide, which the added thickness mostly repeats.", "note": "This is one small glass. Its step scatters from glass to glass by 0.6 to 1.2 V, depending on the layer, so only the mean of many is a prediction. A state's shares are as the DFT code divides it among the atoms, and another division would give other shares.", "zero_of_the_shifts": "The blank only adds HfO₂ to HfO₂, which should shift nothing, yet its vacuum step lies 0.26 ± 0.05 V from that of the stack with no layer, for an unknown cause. So the zero of these shifts is unsure by about that much, and those from the blank were mostly more negative than the measured ones. This layer's mean shift is negative from the blank and positive from the stack with no layer, so the calculation doesn't show which way it moves a threshold.", "threshold_shift_of_all_cells_V": {"mean": -0.136, "standard_error": 0.065, "cells": 128, "mean_from_the_stack_with_no_layer": 0.129}, "r2SCAN": {"vacuum_step_hafnia_less_silica_eV": -0.5, "slab_gap_eV": 2.917, "highest_filled_state_shares": {"O": 0.95, "Si": 0.0, "Hf": 0.05, "Pa": 0.0, "Ga": 0.0}, "lowest_empty_state_shares": {"O": 0.1, "Si": 0.0, "Hf": 0.01, "Pa": 0.89, "Ga": 0.0}, "threshold_shift_V": -0.516, "largest_force_left_eV_per_angstrom": 0.099, "dopants": {"Ga": {"effective_coordination_number": 4.95, "oxygen_bond_angstrom": 1.938, "share_of_its_oxygens_on_Si": 0.11, "share_of_its_oxygens_on_Hf": 0.44}, "Pa": {"effective_coordination_number": 5.6, "oxygen_bond_angstrom": 2.182, "share_of_its_oxygens_on_Si": 0.17, "share_of_its_oxygens_on_Hf": 0.66}}, "Si_O_Si_bridges": 44, "oxygens_on_one_Si": 8, "O_O_bonds": 0}, "structure_from_the_learned_potentials": {"cell_angstrom": [10.5, 10.5, 30.0], "elements": "O Si O O O Si Si Si Si O O Si O O O O Si O O O O O O Si O Si O O O O O Si O O O O Si O O Si O O Si O Si Si O O O Si Si Si Si O Si Si O Si O O O Si Si O O O O O O O O O O Hf O O O Hf Hf Hf O O O Hf O O O O Hf Hf Hf Hf O Hf Hf O O O O O Hf Hf O O O Hf Hf Hf O O O O O O O Hf O O O O O O O Hf O O Hf Hf Hf O O Hf O O O O Hf O O O O O O Hf O O O O O O O Pa O Ga O Pa O Pa O O Pa O O Ga O O Pa O Pa O", "tags": "10011101111111000001100011010111011110101011100001010001110100000111000122221112212121111111212211222121222122221112111221121212211122112211221211111111111111111111111111", "positions_angstrom": [[5.044, 10.18, 12.475], [4.524, 10.298, 6.078], [1.972, 4.996, 6.624], [3.199, 0.117, 9.82], [1.025, 4.684, 10.37], [4.585, 1.134, 12.98], [3.104, 3.962, 7.195], [0.397, 5.606, 11.556], [5.726, 9.003, 11.623], [1.033, 8.875, 10.26], [3.338, 8.299, 14.852], [0.893, 9.535, 11.732], [2.183, 2.528, 9.933], [7.188, 2.892, 10.685], [4.598, 0.019, 7.716], [3.506, 0.895, 5.415], [0.924, 6.164, 7.09], [7.426, 4.479, 6.471], [9.435, 8.549, 8.788], [8.66, 2.177, 15.011], [7.33, 9.3, 11.59], [1.912, 10.171, 7.02], [0.801, 6.593, 8.659], [9.848, 1.529, 6.422], [1.676, 5.896, 12.51], [8.08, 5.297, 12.552], [3.828, 8.836, 5.854], [8.255, 1.233, 12.395], [4.62, 3.964, 6.527], [9.679, 5.003, 12.413], [6.848, 8.012, 15.703], [0.099, 7.723, 9.582], [3.237, 8.404, 8.373], [5.913, 2.068, 13.095], [4.135, 5.63, 13.586], [3.491, 4.547, 11.25], [2.641, 1.253, 10.779], [7.57, 10.186, 7.672], [7.583, 3.829, 13.139], [2.565, 8.672, 6.898], [9.831, 9.747, 12.245], [9.697, 3.078, 6.829], [7.223, 2.505, 12.271], [1.539, 8.642, 12.898], [1.735, 8.198, 14.459], [2.15, 1.126, 6.298], [9.974, 0.565, 7.736], [9.91, 5.659, 6.706], [6.497, 2.114, 7.059], [2.52, 4.112, 10.034], [7.138, 0.727, 6.488], [8.498, 10.377, 11.529], [8.919, 4.444, 7.177], [8.658, 4.427, 8.796], [4.135, 9.626, 9.001], [7.329, 4.278, 9.786], [5.231, 9.035, 10.051], [2.959, 4.903, 12.755], [6.092, 4.233, 8.674], [1.452, 0.541, 11.623], [2.488, 2.455, 7.194], [8.942, 10.105, 8.554], [6.124, 3.7, 7.13], [1.508, 7.546, 6.416], [8.492, 1.073, 5.643], [7.442, 5.394, 11.002], [8.793, 0.282, 10.006], [10.146, 6.897, 10.892], [3.309, 4.565, 8.66], [6.03, 0.002, 5.542], [0.724, 1.404, 5.565], [3.778, 1.792, 11.753], [3.496, 2.775, 22.767], [5.246, 3.892, 23.048], [10.499, 5.302, 22.566], [5.24, 5.262, 24.517], [2.086, 1.282, 20.309], [7.121, 3.407, 19.748], [6.339, 6.322, 20.526], [6.999, 1.308, 24.158], [6.997, 0.052, 22.576], [10.29, 9.709, 18.787], [1.745, 0.012, 24.53], [2.999, 9.447, 16.71], [6.994, 8.026, 22.759], [1.959, 7.715, 17.377], [10.382, 1.826, 19.518], [7.688, 9.743, 18.238], [8.973, 8.07, 19.146], [3.573, 10.44, 20.392], [10.215, 5.324, 20.475], [2.622, 2.524, 15.233], [3.484, 5.302, 22.567], [4.798, 1.522, 17.431], [8.75, 3.89, 23.051], [8.743, 5.265, 24.518], [6.918, 8.088, 19.711], [5.629, 4.086, 20.871], [8.752, 0.013, 24.528], [5.247, 0.013, 24.531], [5.244, 9.143, 23.058], [1.595, 3.091, 19.245], [3.493, 0.051, 22.574], [1.482, 4.106, 20.883], [10.499, 2.775, 22.769], [3.49, 6.554, 24.152], [1.747, 3.893, 23.055], [0.325, 0.08, 20.489], [10.498, 0.053, 22.57], [10.492, 8.027, 22.762], [5.25, 2.455, 24.578], [1.739, 7.706, 24.581], [2.463, 5.469, 18.487], [6.705, 1.234, 16.576], [7.655, 1.421, 19.763], [3.498, 1.306, 24.158], [6.554, 5.316, 15.979], [8.735, 3.952, 20.887], [0.09, 4.465, 18.64], [1.749, 2.455, 24.585], [5.244, 7.703, 24.58], [0.482, 7.055, 19.65], [6.764, 5.346, 18.922], [6.991, 6.556, 24.147], [7.639, 6.358, 13.685], [6.989, 5.301, 22.562], [2.488, 7.407, 19.273], [8.744, 9.143, 23.054], [10.498, 1.304, 24.158], [4.356, 6.419, 16.517], [1.001, 1.674, 14.2], [6.828, 10.079, 20.226], [7.0, 2.776, 22.764], [8.74, 7.705, 24.579], [4.431, 6.618, 19.726], [1.664, 4.009, 16.356], [1.742, 9.143, 23.055], [3.492, 8.026, 22.768], [2.868, 0.978, 16.848], [0.104, 1.269, 16.702], [1.743, 5.263, 24.528], [8.748, 2.456, 24.585], [8.833, 9.528, 20.869], [10.492, 6.557, 24.152], [8.614, 6.561, 20.501], [4.442, 3.153, 16.08], [4.974, 9.886, 16.699], [8.406, 3.154, 17.804], [8.608, 10.033, 15.715], [9.168, 7.139, 17.325], [2.585, 3.633, 13.611], [5.26, 7.012, 14.575], [5.444, 7.698, 12.495], [6.844, 9.736, 16.526], [3.783, 1.073, 14.332], [10.086, 0.479, 14.725], [1.836, 9.195, 20.897], [0.586, 5.726, 16.812], [9.235, 5.017, 15.764], [5.944, 3.174, 18.046], [7.37, 3.396, 15.878], [5.144, 9.296, 21.04], [1.008, 6.857, 14.961], [8.108, 6.53, 15.824], [3.248, 9.28, 18.771], [1.235, 9.473, 15.379], [4.474, 4.875, 17.886], [3.494, 3.002, 18.614], [9.031, 1.11, 17.959], [5.14, 0.727, 19.352]]}, "structure_after_r2SCAN": {"cell_angstrom": [10.5, 10.5, 30.0], "elements": "O Si O O O Si Si Si Si O O Si O O O O Si O O O O O O Si O Si O O O O O Si O O O O Si O O Si O O Si O Si Si O O O Si Si Si Si O Si Si O Si O O O Si Si O O O O O O O O O O Hf O O O Hf Hf Hf O O O Hf O O O O Hf Hf Hf Hf O Hf Hf O O O O O Hf Hf O O O Hf Hf Hf O O O O O O O Hf O O O O O O O Hf O O Hf Hf Hf O O Hf O O O O Hf O O O O O O Hf O O O O O O O Pa O Ga O Pa O Pa O O Pa O O Ga O O Pa O Pa O", "tags": "10011101111111000001100011010111011110101011100001010001110100000111000122221112212121111111212211222121222122221112111221121212211122112211221211111111111111111111111111", "positions_angstrom": [[4.787, 10.124, 12.525], [4.524, 10.298, 6.078], [1.972, 4.996, 6.624], [3.218, 0.113, 9.843], [1.009, 4.646, 10.262], [4.529, 1.145, 13.014], [3.104, 3.962, 7.195], [0.36, 5.545, 11.441], [5.645, 9.064, 11.652], [1.022, 8.847, 10.2], [3.226, 8.356, 14.74], [0.845, 9.538, 11.64], [2.21, 2.506, 9.879], [7.202, 2.91, 10.654], [4.598, 0.019, 7.716], [3.506, 0.895, 5.415], [0.924, 6.164, 7.09], [7.426, 4.479, 6.471], [9.435, 8.549, 8.788], [8.695, 2.354, 15.014], [7.195, 9.571, 11.693], [1.912, 10.171, 7.02], [0.801, 6.593, 8.659], [9.848, 1.529, 6.422], [1.613, 5.95, 12.372], [8.141, 5.328, 12.44], [3.828, 8.836, 5.854], [8.399, 1.373, 12.366], [4.62, 3.964, 6.527], [9.671, 4.79, 12.217], [6.822, 8.193, 15.396], [0.072, 7.698, 9.569], [3.237, 8.404, 8.373], [5.959, 1.938, 12.967], [4.065, 5.724, 13.49], [3.445, 4.504, 11.257], [2.613, 1.25, 10.772], [7.57, 10.186, 7.672], [7.472, 3.93, 13.092], [2.565, 8.672, 6.898], [9.776, 9.725, 12.158], [9.697, 3.078, 6.829], [7.238, 2.553, 12.237], [1.51, 8.646, 12.777], [1.634, 8.257, 14.351], [2.15, 1.126, 6.298], [9.974, 0.565, 7.736], [9.91, 5.659, 6.706], [6.497, 2.114, 7.059], [2.517, 4.085, 10.01], [7.138, 0.727, 6.488], [8.476, 10.475, 11.511], [8.919, 4.444, 7.177], [8.658, 4.427, 8.796], [4.135, 9.626, 9.001], [7.327, 4.295, 9.762], [5.236, 9.058, 10.055], [2.88, 4.97, 12.716], [6.092, 4.233, 8.674], [1.35, 0.554, 11.513], [2.488, 2.455, 7.194], [8.942, 10.105, 8.554], [6.124, 3.7, 7.13], [1.508, 7.546, 6.416], [8.492, 1.073, 5.643], [7.424, 5.436, 10.936], [8.755, 0.315, 9.979], [10.074, 6.85, 10.845], [3.309, 4.565, 8.66], [6.03, 0.002, 5.542], [0.724, 1.404, 5.565], [3.662, 1.81, 11.833], [3.313, 2.94, 22.461], [5.063, 4.057, 22.742], [10.316, 5.467, 22.26], [5.056, 5.428, 24.211], [1.9, 1.442, 19.985], [7.015, 3.475, 19.482], [6.285, 6.458, 20.269], [6.816, 1.474, 23.851], [6.814, 0.217, 22.27], [10.118, 9.878, 18.514], [1.562, 0.178, 24.223], [2.893, 9.591, 16.535], [6.81, 8.191, 22.452], [1.846, 7.855, 17.189], [10.215, 1.97, 19.157], [7.556, 9.872, 17.951], [8.814, 8.226, 18.848], [3.426, 10.659, 20.108], [10.059, 5.489, 20.21], [2.425, 2.636, 15.246], [3.301, 5.468, 22.26], [4.727, 1.67, 17.163], [8.567, 4.056, 22.745], [8.56, 5.43, 24.212], [6.747, 8.226, 19.392], [5.471, 4.231, 20.52], [8.568, 0.178, 24.222], [5.064, 0.179, 24.225], [5.061, 9.309, 22.752], [1.415, 3.239, 18.864], [3.31, 0.216, 22.268], [1.268, 4.23, 20.554], [10.316, 2.941, 22.462], [3.307, 6.719, 23.846], [1.564, 4.058, 22.748], [0.16, 0.269, 20.198], [10.315, 0.218, 22.264], [10.309, 8.192, 22.455], [5.067, 2.621, 24.271], [1.556, 7.871, 24.275], [2.28, 5.622, 18.295], [6.608, 1.364, 16.316], [7.566, 1.516, 19.489], [3.314, 1.471, 23.851], [6.541, 5.537, 15.507], [8.567, 4.127, 20.603], [-0.165, 4.67, 18.388], [1.566, 2.62, 24.279], [5.061, 7.868, 24.273], [0.31, 7.198, 19.316], [6.626, 5.477, 18.639], [6.808, 6.721, 23.841], [7.981, 6.533, 13.472], [6.806, 5.467, 22.256], [2.356, 7.591, 19.092], [8.561, 9.309, 22.748], [10.315, 1.47, 23.852], [4.276, 6.464, 16.376], [1.028, 1.701, 13.987], [6.677, 10.208, 19.943], [6.817, 2.942, 22.458], [8.557, 7.871, 24.272], [4.292, 6.711, 19.492], [1.433, 3.887, 16.543], [1.559, 9.309, 22.749], [3.309, 8.192, 22.461], [2.745, 1.09, 16.804], [0.081, 1.281, 16.442], [1.56, 5.429, 24.222], [8.564, 2.621, 24.278], [8.67, 9.646, 20.574], [10.309, 6.723, 23.845], [8.451, 6.733, 20.232], [4.197, 3.366, 16.019], [4.873, 9.97, 16.454], [8.301, 3.268, 17.625], [8.557, 10.222, 15.512], [9.075, 7.328, 17.0], [2.402, 3.815, 13.674], [5.113, 7.119, 14.548], [5.499, 7.702, 12.46], [6.741, 9.888, 16.223], [3.836, 1.245, 14.429], [10.028, 0.62, 14.476], [1.666, 9.353, 20.58], [0.479, 5.873, 16.727], [9.156, 5.123, 15.669], [5.868, 3.312, 17.758], [7.351, 3.618, 15.754], [4.973, 9.475, 20.741], [0.898, 6.906, 14.823], [8.134, 6.734, 15.415], [3.186, 9.394, 18.555], [1.129, 9.567, 15.19], [4.338, 4.979, 17.905], [3.402, 3.159, 18.529], [8.91, 1.189, 17.618], [5.015, 0.92, 19.085]]}, "run_times": ["melt and quench of 2 cells with the learned potential PET-MAD, 64 runs (170 atoms): 2,707 to 6,638 s each on 4 vCPUs (AMD EPYC, Intel Xeon).", "r²SCAN relaxation, 128 runs (170 atoms): 291 to 1,567 s each on 16 vCPUs (AMD EPYC, Intel Xeon).", "HSE06 single point, 4 runs (170 atoms): 476 to 1,054 s each on 16 vCPUs (AMD EPYC, Intel Xeon)."]}